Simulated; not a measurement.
{"formula": "Zr3N4", "space_group": "R-3m", "property": "phonon spectrum", "method": {"name": "harmonic phonons by finite displacements in r²SCAN", "program": "The DFT code for the forces and phonopy 4.13 for the interpolation, with our own scripts for the force constants and sums", "known_error": "In our tests of r²SCAN on insulators without moments, the highest optical frequency at Γ, without any longitudinal shift, was typically 1.3% from the measured one (91 crystals) and the entropy at 298 K 1.2% (62), with nine in ten within about 6 and 4%, but one soft polar mode was 30% too low."}, "notes": ["The force constants are from frozen waves at 8 distinct wavevectors, on a superlattice that is at least 13 Å across.", "The LO–TO splitting is from Born charges and ε∞ found by perturbation theory with r²SCAN.", "The optical frequencies at Γ are without the shift of the longitudinal modes.", "The sums over the modes are given whether or not the crystal survives to each temperature, and leave out anharmonicity and thermal expansion.", "An instability between the calculated wavevectors could be missed, as could a weak one to a uniform strain.", "The Debye temperature is that of a Debye spectrum with the same mean frequency, and can lie far from the usual one, which rests on the sound waves.", "The dispersion's lines are in the reciprocal axes of the conventional cell, and run from Γ up to the wave that doubles the primitive cell. A point with * is interpolated, which is least sure for the lowest branches, and can make a real mode imaginary. At ζ = 0 the longitudinal modes have their shift for that direction.", "Wavevectors q are in the reciprocal axes of the conventional cell.", "The remaining notes are on the crystal's structure and ground state.", "The gap in r²SCAN is typically 20 to 30% too narrow, by our tests."], "caution": "The crystal's structure or ground state is in some doubt; see the notes after the results.", "values": {"has_imaginary_modes": false, "highest_frequency_cm-1": 788, "optical_frequencies_at_gamma_cm-1": [80, 80, 149, 149, 201, 201, 212, 232, 281, 418, 418, 571, 600, 607, 607, 608, 683, 683], "highest_longitudinal_frequency_at_gamma_cm-1": 773, "frequencies_at_zone_boundary_cm-1": {"q = (1/2, 0, 1/2)": [62, 107, 119, 149, 167, 189, 189, 258, 333, 356, 358, 387, 414, 446, 468, 509, 552, 576, 666, 758, 784], "q = (0, 0, 3/2)": [63, 63, 65, 65, 124, 128, 149, 149, 206, 206, 258, 414, 414, 563, 581, 600, 608, 608, 613, 683, 683], "q = (0, 1/2, 1)": [64, 107, 119, 166, 167, 188, 200, 239, 321, 348, 360, 386, 400, 465, 480, 518, 552, 564, 666, 758, 784]}, "dispersion_cm-1": {"(ζ, 0, 0)": {"ζ = 0": [0, 0, 0, 80, 91, 149, 149, 201, 212, 232, 281, 415, 418, 418, 571, 600, 607, 608, 683, 683, 773], "ζ = 3/8*": [65, 110, 113, 157, 163, 182, 192, 248, 306, 327, 328, 393, 402, 428, 496, 523, 560, 576, 669, 764, 786], "ζ = 3/4": [67, 87, 97, 125, 163, 170, 202, 225, 253, 282, 316, 355, 408, 420, 498, 568, 581, 582, 674, 757, 783], "ζ = 9/8*": [67, 73, 78, 111, 120, 152, 154, 196, 231, 249, 277, 353, 412, 458, 557, 582, 591, 601, 680, 728, 744], "ζ = 3/2": [64, 107, 119, 166, 167, 188, 200, 239, 321, 348, 360, 386, 400, 465, 480, 518, 552, 564, 666, 758, 784]}, "(ζ, ζ, 0)": {"ζ = 0": [0, 0, 0, 80, 91, 149, 149, 201, 212, 232, 281, 415, 418, 418, 571, 600, 607, 608, 683, 683, 773], "ζ = 1/6*": [74, 100, 119, 144, 151, 176, 229, 240, 244, 309, 332, 369, 389, 415, 500, 551, 577, 582, 676, 761, 781], "ζ = 1/4": [100, 129, 148, 151, 153, 194, 232, 258, 273, 347, 378, 379, 437, 443, 474, 500, 560, 569, 681, 766, 770], "ζ = 1/3*": [106, 139, 153, 157, 181, 204, 235, 255, 276, 372, 394, 399, 439, 463, 470, 475, 547, 563, 688, 766, 766], "ζ = 1/2": [64, 107, 119, 166, 167, 188, 200, 239, 321, 348, 360, 386, 400, 465, 480, 518, 552, 564, 666, 758, 784]}, "(0, 0, ζ)": {"ζ = 0": [0, 0, 0, 80, 80, 149, 149, 201, 201, 212, 232, 418, 418, 571, 571, 600, 607, 607, 614, 683, 683], "ζ = 3/8*": [19, 19, 33, 79, 79, 150, 150, 200, 202, 202, 240, 417, 417, 568, 575, 600, 607, 607, 614, 683, 683], "ζ = 3/4*": [37, 37, 65, 76, 76, 150, 150, 179, 204, 204, 250, 416, 416, 565, 578, 600, 608, 608, 614, 683, 683], "ζ = 9/8*": [52, 52, 72, 72, 96, 149, 149, 154, 205, 205, 256, 415, 415, 563, 580, 600, 608, 608, 613, 683, 683], "ζ = 3/2": [63, 63, 65, 65, 124, 128, 149, 149, 206, 206, 258, 414, 414, 563, 581, 600, 608, 608, 613, 683, 683]}}, "density_of_states": {"bin_width_cm-1": 40, "percent_of_modes": [0, 3, 8, 10, 9, 6, 5, 3, 6, 6, 7, 4, 3, 4, 9, 0, 4, 1, 2, 7]}, "mean_frequency_cm-1": 370, "mean_frequency_by_element_cm-1": {"Zr": 200, "N": 498}, "debye_temperature_of_the_mean_frequency_K": 710, "widest_gap_cm-1": 0, "zero_point_energy_meV_per_atom": 68.8, "vibrational_free_energy_meV_per_atom": {"50 K": 69, "100 K": 67, "200 K": 58, "298 K": 42, "600 K": -43, "1000 K": -211}, "vibrational_entropy_J_per_K_mol_atoms": {"50 K": 1.2, "100 K": 4.8, "200 K": 12.5, "298 K": 19.2, "600 K": 34.0, "1000 K": 46.1}, "isochoric_heat_capacity_J_per_K_mol_atoms": {"50 K": 2.9, "100 K": 7.8, "200 K": 14.8, "298 K": 18.7, "600 K": 23.0, "1000 K": 24.2}, "isochoric_specific_heat_at_298_K_J_per_g_K": 0.398, "mean_on_site_force_constant_N_per_m": {"Zr": 295, "N": 229}, "rms_displacement_along_one_axis_at_298_K_Å": {"Zr": 0.069, "N": 0.074}, "rms_displacement_along_one_axis_at_0_K_Å": {"Zr": 0.035, "N": 0.054}, "rms_displacement_by_axis_at_298_K_Å": {"Zr": {"c": 0.068, "perpendicular to c": 0.07}, "N": {"c": 0.073, "perpendicular to c": 0.074}}}, "structure": {"cell": {"a": 3.432, "c": 25.365}, "sites": [["Zr", "3a", 0, 0, 0], ["Zr", "6c", 0, 0, 0.222], ["N", "6c", 0, 0, 0.1321], ["N", "6c", 0, 0, 0.3782]], "relaxed_in": "r²SCAN", "starting_structure": "a calculated one from the Materials Project"}, "ground_state": {"method": "r²SCAN", "program": "dft", "energy_above_hull_meV_per_atom": 51, "magnetic_order": "none"}, "notes_on_the_results": {"notes": ["The zone's boundary is listed only where a wave doubles the cell. The softest mode there has 95% of its kinetic energy on Zr, and moves the atoms mostly perpendicular to c. Zr moves furthest.", "The spectrum has no gap wider than 6 cm⁻¹.", "The remaining notes are on the crystal's structure and ground state.", "The crystal lies 51 meV per atom above another structure of this formula, one from the Materials Project in space group Pnma."]}, "run_times": {"this_property": ["r²SCAN single point, 9 runs (7 atoms, 512 k-points): 7 to 26 s each on 4 vCPUs (AMD EPYC), summing to 3.0 min.", "r²SCAN single point, 46 runs: from 11 s (14 atoms, 256 k-points) to 42 s (28 atoms, 128 k-points) on 16 vCPUs (AMD EPYC), summing to 18 min.", "r²SCAN DFPT permittivity and Born charges with their ground state (7 atoms, 338 k-points, further k-points of its own for the field's response): 12 s on 16 vCPUs (AMD EPYC).", "phonopy, phonon spectrum and thermal properties from given force constants (7 atoms): 3 s on 4 vCPUs (AMD EPYC).", "phonopy, phonon density of states from given force constants (7 atoms): 2 s on 4 vCPUs (AMD EPYC).", "phonopy, phonon dispersion from given force constants (7 atoms): 2 s on 4 vCPUs (AMD EPYC).", "Together these used 5.1 vCPU-hours."]}}